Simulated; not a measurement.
{"property": "core-level binding energies and their shifts (XPS)", "surface": "hydroxylated α-Al₂O₃(0001), with 15.3 bridging OH per nm²", "species": "ZnMe2 (dimethylzinc), adsorbed whole. Its Zn is bonded to 1 O of the surface.", "structure_from": "r²SCAN+rVV10 in our DFT code relaxed it, after a search with a learned potential. It's the lowest structure found in which the adsorbate stays whole, and its reactions, which may lead lower, weren't searched for. In that functional it lies at -0.78 eV from the clean slab and the free adsorbate.", "series": ["Core levels after adsorption of compounds of Zn on hydroxylated α-Al₂O₃(0001), with 15.3 bridging OH per nm², changing the ligands", "Core levels after adsorption of ZnMe2 on hydroxylated crystalline oxides, changing the oxide", "Core levels after adsorption of ZnMe2 on the metals, nitrides and oxides that meet in selective deposition, changing the surface", "Core levels after adsorption of ZnMe2 on α-Al₂O₃(0001), changing how the surface is ended"], "slab": "The slab was cut from the bulk crystal, with 4 Al–O₃–Al layers, of which the lowest is held. Each outer Al was replaced by three H. Its back is bare and relaxed. Here its cell has 49 Al, 84 O, 27 H, Zn and 2 C in all, on 1.37 nm², which makes 0.73 of the added species per nm².", "definition": "A binding energy is the energy that takes one electron out of that atom's core shell, with the other electrons relaxed and the nuclei held, as in the main line of an X-ray photoelectron spectrum (XPS). It counts from the clean face's vacuum level, with the substrate's own lines held where they are on the clean face, as spectra are aligned in practice. A measured spectrum counts from the sample's Fermi level, and so lies several eV lower, so it's the distances between the lines here, the substrate's included, that compare with one. A shift is this line less the other, so that a positive one is a higher binding energy. Its initial-state part is the change in the depth of the shell's Kohn–Sham level without a hole, and its final-state part is the rest, which is negative where the hole is better screened. Satellites, multiplets and vibrations are left out.", "method": "Plane-wave PAW DFT in VASP 6.6.1, in r²SCAN, HSE06 and PBEsol, all on that one structure, with a cutoff of 450 eV, real-space projectors, Gaussian smearing of 0.05 eV, the Γ point, and the Coulomb kernel cut off across the vacuum. The PAW files are Al_GW, O, H, Zn and C. Each energy is the difference of two self-consistent total energies, with and without the hole (ΔSCF). The hole is spherical and has no spin, and the rest of the core is frozen. The runs have no spin. The electron leaves the slab. Our own classical correction turns the thin slab, with a hole in every cell, into a thick solid with one hole. It treats the hole as a charge in a layered dielectric (after Komsa and Pasquarello, Phys. Rev. Lett. 110, 095505, 2013), whose permittivity is the slab's own answer to a field in r²SCAN. With a hole the bands' fillings are held, with few or no empty bands, so VASP's warnings of too few bands and of their order are expected. The energy is minimised until a step gains under 3 meV, or for at most 16 steps (twice, if those still gain over 30), in PBEsol from the ground state's orbitals, and then in each other functional from the last one's. That aims at the state which grows out of the ground state, though where the hole pulls an empty level down, electrons can drift into it. Charges are Bader's, from critic2, and count the hole's own. They're only a rough guide to a shift, since a hole makes its atom's basin swell, and the border between two atoms of one element moves easily. So a species' gain of Bader electrons overstates what the hole draws from the slab, most of all where its atom is bonded to the surface. A bond here is a distance within about 0.4 Å of the sum of two covalent radii.", "scale": "The calculation gives only differences, so each functional is made to match one measured line of each element, which no shift depends on: Zn 2p3/2 at 1021.8 eV from the Fermi level in zinc (as given by the X-Ray Data Booklet), with HSE06 made to match r²SCAN on ZnMe2 gas instead; C 1s at 290.84 eV in CH4 gas (as given by Wang and Chong, 2025); O 1s at 539.9 eV in H2O gas (as given by Ozaki et al., 2016); Al 2p3/2 at 72.7 eV from the Fermi level in aluminium (as given by Preobrajenski et al., 2021), with HSE06 made to match r²SCAN on AlCl3 gas instead. ", "known_errors": "Our lab check was on OH, water and small molecules on oxides, half of them on TiO₂. r²SCAN missed 14 measured shifts between two lines of one element in one sample by 0.30 eV on average, or 11% of their mean size (HSE06 by 0.31 eV and PBEsol by 0.29 eV), and by 1.1 at most, and had the right sign in 14 of the 14 of 0.2 eV or more. It missed 4 distances between lines of unlike elements by 0.34 eV on average, or 0.16% (HSE06 by 0.26 eV and PBEsol by 0.53 eV), and by 0.5 at most. That met our own marks. It had no case like this one, with such a species on this sort of substrate, so these values' errors may be larger. The scale of Zn and Al is set in a metallic crystal, and carries over to other materials less well. On such scales r²SCAN's binding energies of gases were off from measurements by -0.1 to +0.1 eV for Sn, -1.2 to -0.3 eV for Ti, -1.1 to -0.3 eV for Cr, +0.3 to +0.4 eV for Fe and +0.2 to +0.9 eV for Co (at most 0.3%), and no other element was tested. A distance between such a line and another element's has that error too, and shifts between like compounds should be surer. On the molecules by which we chose the PAW files, r²SCAN's shifts differed on average from those of all-electron PySCF, whose whole core relaxes, by 0.14 eV for Zn (6%; 3 molecules; 0.29 eV in the final-state part alone), 0.05 eV for C (1%; 10 molecules; 0.03 eV in the final-state part alone), 0.03 eV for O (2%; 8 molecules; 0.05 eV in the final-state part alone) and 0.15 eV for Al (6%; 6 molecules; 0.09 eV in the final-state part alone). In tests on a few insulators and semiconductors, a line moved by 0.03 eV on average and 0.16 at most with the holes twice as far apart, at the same coverage (21 holes, in PBEsol); by 0.03 eV on average and 0.10 at most with a thicker slab (9 holes, in PBEsol); by 0.01 eV on average and 0.08 at most with a finer k-mesh (15 holes, in PBEsol); by 0.03 eV on average and 0.13 at most with a cutoff of 600 eV and exact projectors (9 holes, in r²SCAN). Between our thin slabs of one compound, the distance of the substrate's own lines from each other varies by up to about 0.4 eV (0.7 in SrTiO₃). No shift of a surface species from a free molecule was checked against measurements, and such a one also has the error of the face's vacuum level. The lines are for this coverage, and include the field of the species in the other cells. In three PBEsol tests outside metals, a quarter of the coverage moved a line by 0.14 to 0.37 eV, or 14 to 27% of the species' change to the vacuum level. A line also depends on its structure: bonds 0.02 Å shorter moved one molecule's Hf 4f by 0.22 eV.", "substrate": {"about": "Its own lines are of a hole on one atom near the clean slab's middle, which is only 4 Å under its outermost atoms, moved by their initial-state shifts to the mean of that element's atoms there.", "binding_energy_eV": {"Al 2p3/2": {"r²SCAN": 77.52, "HSE06": 77.42, "PBEsol": 77.28}, "O 1s": {"r²SCAN": 534.24, "HSE06": 534.16, "PBEsol": 534.34}}, "standard_deviation_of_those_atoms'_levels_in_r²SCAN_eV": {"Al": 0.13, "O": 0.04}, "electronic_permittivity_in_the_slab's_middle_in_r²SCAN": 3.1, "change_of_the_vacuum_level_from_the_clean_face's_in_r²SCAN_eV": 0.5}, "lines": [{"line": "Zn 2p3/2", "atom": "Zn1", "which_is": "Zn in ZnMe2, bonded to 2 C, and to O of the surface", "atoms_like_it_with_itself": 1, "bond_lengths_ang": {"C": [1.96, 1.98], "surface O": [2.17]}, "height_over_the_clean_face's_outermost_heavy_atom_ang": 2.2, "binding_energy_eV": {"r²SCAN": 1026.23, "HSE06": 1026.24, "PBEsol": 1026.17}, "shifts": [{"from": "free ZnMe2's Zn bonded to 2 C", "eV": {"r²SCAN": -2.46, "HSE06": -2.45, "PBEsol": -2.48}, "initial-state_part_in_r²SCAN_eV": -1.48, "final-state_part_in_r²SCAN_eV": -0.98}], "in_r²SCAN": {"bader_charge_without_and_with_the_hole_e": [0.9, 1.47], "species'_gain_of_bader_electrons_with_the_hole": 0.13, "correction_for_the_hole's_images_already_included_eV": 2.5}}, {"line": "C 1s", "atom": "C2", "which_is": "C in ZnMe2, bonded to 3 H and Zn", "atoms_like_it_with_itself": 2, "bond_lengths_ang": {"H": [1.09, 1.1, 1.1], "Zn": [1.96]}, "height_over_the_clean_face's_outermost_heavy_atom_ang": 2.9, "binding_energy_eV": {"r²SCAN": 287.94, "HSE06": 287.92, "PBEsol": 288.05}, "shifts": [{"from": "free ZnMe2's C bonded to 3 H and Zn", "eV": {"r²SCAN": -1.62, "HSE06": -1.63, "PBEsol": -1.64}, "initial-state_part_in_r²SCAN_eV": -0.64, "final-state_part_in_r²SCAN_eV": -0.98}], "in_r²SCAN": {"bader_charge_without_and_with_the_hole_e": [-0.39, -1.2], "species'_gain_of_bader_electrons_with_the_hole": 0.1, "range_of_the_like_atoms'_initial-state_shifts_from_this_one_eV": [0.0, 0.08], "correction_for_the_hole's_images_already_included_eV": 2.58}}, {"line": "O 1s", "atom": "O3", "which_is": "surface O bonded to H and 2 Al, and to Zn of the species", "atoms_like_it_with_itself": 1, "bond_lengths_ang": {"H": [0.98], "Al": [1.85, 2.0], "species Zn": [2.17]}, "hydrogen_bonds": ["donated to O, 2.07 Å from the H", "donated to O, 2.06 Å from the H"], "height_over_the_clean_face's_outermost_heavy_atom_ang": 0.0, "binding_energy_eV": {"r²SCAN": 535.81, "HSE06": 535.74, "PBEsol": 535.8}, "shifts": [{"from": "the substrate's own line", "eV": {"r²SCAN": 1.57, "HSE06": 1.59, "PBEsol": 1.46}, "initial-state_part_in_r²SCAN_eV": 1.14, "final-state_part_in_r²SCAN_eV": 0.43}], "in_r²SCAN": {"bader_charge_without_and_with_the_hole_e": [-1.5, -0.93], "correction_for_the_hole's_images_already_included_eV": 2.26}}], "agreement_of_the_functionals": {"shifts_whose_sign_they_agree_on": 3, "shifts_whose_sign_they_disagree_on": 0, "their_mean_span": "0.06 eV, or 3% of the shifts' mean size"}, "clean_face's_top_atoms'_binding_energies_in_r²SCAN_eV": ["O bonded to H and 2 Al, 0.0 Å deep: 535.89", "O bonded to 4 Al, 2.2 Å deep: 534.48"], "structure": {"about": "In Å, with z along the outward normal. The atoms with lines are numbered, and the rest of the species and the slab's nearest atoms follow.", "cell_ang": [[12.576, 0.0, 0.0], [-6.288, 10.891, 0.0], [0.0, 0.0, 21.0]], "atoms": ["Zn1 0.00 0.00 0.00", "C2 1.34 -1.26 0.70", "O3 0.31 0.33 -2.12", "C -1.38 1.25 0.67", "H -0.99 2.28 0.71", "H -1.55 0.96 1.71", "H -2.37 1.32 0.22", "H 2.37 -0.89 0.55", "H 1.21 -1.34 1.78", "H 1.30 -2.28 0.30", "H 1.06 0.95 -2.17", "Al 0.69 -1.21 -3.09", "H -2.19 0.25 -1.32", "H 2.37 -1.50 -1.33", "Al -1.12 0.87 -3.41", "H -1.14 2.13 -1.32", "H -0.01 -2.61 -1.36", "H 3.49 0.50 -1.35", "O -0.70 -0.73 -4.31", "O -1.36 2.35 -2.23", "O -2.28 -0.09 -2.21", "O 1.80 -0.24 -4.32", "O -0.44 -2.31 -2.16", "O 0.07 2.01 -4.32", "O 2.23 -1.68 -2.26", "O 1.31 2.99 -2.22", "O 3.13 0.79 -2.19", "H -3.47 2.51 -2.16", "H 1.93 -3.72 -2.15", "O -4.22 1.89 -2.17", "O 1.17 -4.33 -2.17", "H 1.47 3.27 -1.31", "Al -0.22 3.48 -3.07", "Al 1.59 1.39 -5.18"]}, "run_times": ["the ground state of a slab in VASP, in PBEsol and then r²SCAN and then HSE06, with its answer to a field (163 atoms): 2,032 s on 16 vCPUs (AMD EPYC).", "a core hole of a slab in VASP, in PBEsol and then r²SCAN and then HSE06, 3 runs (163 atoms): 659 to 1,250 s each on 16 vCPUs (AMD EPYC, Intel Xeon)."]}